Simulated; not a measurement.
{"formula": "La2PuO6", "space_group": "Immm", "property": "relaxed structure and formation energy", "method": {"name": "r²SCAN", "program": "dft", "known_error": "On compounds of Pa to Cm in our tests, with or without rVV10, it missed over 50 measured formation enthalpies by 0.07 to 0.08 eV per atom and 147 volumes by 2.2% on average."}, "notes": ["A learned potential took the relaxation's first steps, and DFT finished it. No distortion of lower symmetry was looked for, except any that an order of spins or orbitals brings, so the crystal may be unstable against one.", "The values with spin–orbit coupling rest on a further run, with no atom moved and the spins started along c. All the others leave it out. With Pa to Cm we haven't tested the coupling's effect on the formation energy against measurement, and it can differ much between functionals and between programs.", "The hull is built from a list of measured and predicted phases of these elements, in the same method. Most of those were relaxed by a learned potential and then loosely by DFT, which in a few left the potential's cell as it was.", "In our tests the cohesive energies of Th to Cm missed by up to 1 eV per atom.", "The density takes Pu's mass number as 244.", "A label such as O1 counts that element's sites, in the structure's order.", "A partly filled 5f shell has several states in r²SCAN, and a calculation can end in one that is up to 0.1 eV per atom above the lowest, with another gap and another ranking of the magnetic orders.", "The moments on plutonium are the spins alone, without the orbital moment, which opposes the spin and is usually as large or larger. The real moments on plutonium, and their order, may be quite different, or they may vanish.", "Plutonium has no stable isotope, so this crystal is radioactive.", "r²SCAN can choose the wrong magnetic order, or give one to a crystal that really has none."], "caution": "Some of these results are doubtful; see the notes after them.", "structure": {"cell": {"a": 4.022, "b": 5.562, "c": 11.383}, "sites": [["La", "4i", 0, 0, 0.3386], ["Pu", "2a", 0, 0, 0], ["O", "4h", 0, 0.2792, 0.5], ["O", "8l", 0, 0.2335, 0.147]], "relaxed_in": "r²SCAN", "before_relaxation": {"source": "a calculated one, made by putting other elements into a structure from the Materials Project or the Crystallography Open Database and relaxing it with the learned potential PET-OMat", "space_group": "Immm", "cell": {"a": 4.031, "b": 5.572, "c": 11.423}, "sites": [["La", "4i", 0, 0, 0.3377], ["Pu", "2a", 0, 0, 0], ["O", "4h", 0, 0.2791, 0.5], ["O", "8l", 0, 0.2346, 0.1482]]}}, "values": {"formation_energy_eV_per_atom": -3.312, "energy_above_hull_meV_per_atom": 55, "cohesive_energy_eV_per_atom": 6.44, "band_gap_eV": 0.38, "gap_is_direct": false, "least_direct_gap_eV": 0.48, "density_g_per_cm3": 8.06, "volume_Å3_per_atom": 14.15, "magnetic_order": "ferromagnetic", "kind_of_order_is_decided_in_this_method": false, "net_moment_μB_per_formula_unit": 2.0, "formation_energy_with_spin_orbit_eV_per_atom": -3.357, "band_gap_with_spin_orbit_eV": 0.32, "dimensions_of_bonding": 3, "is_polar": false, "nearest_neighbours_Å": {"Pu–O": 2.12, "La–O": 2.41}, "neighbours": {"La": "8 O (2 at 2.41, 4 at 2.50 and 2 at 2.54 Å) [LaO₈ cube]", "Pu": "8 O (4 at 2.12 and 4 at 2.36 Å) [PuO₈ cube]", "O1": "2 Pu at 2.36 Å and 2 La at 2.41 Å", "O2": "1 Pu at 2.12 Å and 3 La (2 at 2.50 and 1 at 2.54 Å)"}, "shortest_distances_of_other_pairs_Å": {"La–La": 3.68, "La–Pu": 3.85}, "lowest_mixture_of_other_formulas": [{"formula": "La3PuO8", "space_group": "Cmcm", "share_of_atoms": 0.667, "formation_energy_eV_per_atom": -3.314, "structure_is_by_analogy": true}, {"formula": "LaPuO4", "space_group": "R-3m", "share_of_atoms": 0.333, "formation_energy_eV_per_atom": -3.467, "structure_is_by_analogy": true}], "energy_above_that_mixture_meV_per_atom": 53}, "notes_on_the_results": {"notes": ["Through its 8 O, La shares edges with 7 La and 5 Pu. Through its 8 O, Pu shares edges with 10 La and 2 Pu.", "The formation energy is relative to double hcp La, distorted δ-Pu (not its usual form, antiferromagnetic in r²SCAN, unlike the real metal) and O₂ molecules.", "The crystal lies 55 meV per atom above another structure of this formula, one built by analogy with a form of La₂MoO₆, in space group C2/c. That structure has a formation energy of −3.366 eV per atom and 15.2 Å³ per atom, and is listed with 36 atoms in its primitive cell. On its own mesh of k-points, that structure's gap is 1.0 eV in r²SCAN (a full calculation may find another magnetic order, and a gap that differs by about 1 eV).", "The relaxed crystal is itself among the listed phases, one built by analogy with a form of La₂UO₆.", "The magnetic order is undecided, since the lowest states are too close to rank with confidence.", "The gap depends on the order: in r²SCAN and on the same k-points, another state, with opposed spins and no net moment, has a gap that is 0.21 eV wider.", "The band gap is indirect, from the zone-boundary point k = (0, 0.5, 0.5) to the zone-boundary point k = (0, 0, 1). Both edges of the gap belong to the majority spin. The least direct gap within one spin lies at the zone-boundary point k = (0, 0, 1). r²SCAN puts the filled 5f levels of plutonium too high and the empty ones too low, so the real gap may be much wider than r²SCAN's, as it was by 1.5 to 2 eV in our tests of three dioxides. Here k is in the reciprocal axes of the conventional cell.", "Spin–orbit coupling changes the gap by at most a third, and on average narrows the direct gaps by under a third of the least one, so the bands are taken not to be inverted by it."]}, "run_times": {"relaxation_and_ground_state": ["r²SCAN single point, 9 runs: from 12 s (9 atoms, 144 k-points, light settings) to 1.7 min (9 atoms, 384 k-points, spin-polarised) on 4 vCPUs (Intel Xeon), summing to 8.4 min.", "r²SCAN single point, 11 runs (spin-polarised): from 14 s (18 atoms, 72 k-points, light settings) to 3.5 min (36 atoms, 36 k-points, light settings) on 16 vCPUs, summing to 10 min.", "r²SCAN relaxation (9 atoms, 144 k-points, spin-polarised, 8 steps): 94 s on 16 vCPUs (Intel Xeon).", "r²SCAN single point with band energies, 2 runs (9 atoms, 480 k-points, spin-polarised): 21 s (bands at 19 k-points) and 39 s (bands at 163 k-points) on 16 vCPUs (Intel Xeon).", "r²SCAN single point with band energies (9 atoms, 96 k-points, bands at 15 k-points, spin-polarised): 40 s on 4 vCPUs (Intel Xeon).", "r²SCAN+SOC single point with band energies, 2 runs (9 atoms, 96 k-points): 34 s (bands at 15 k-points) and 62 s (with a search for the band edges over many further k-points) on 16 vCPUs (Intel Xeon).", "Together these used 4.4 vCPU-hours."]}}